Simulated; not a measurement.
{"formula": "NaAsF6", "space_group": "R-3", "property": "Seebeck coefficient against doping and temperature", "of": {"carriers": "electrons"}, "method": {"name": "Boltzmann equation at a constant relaxation time, on r²SCAN's bands with spin–orbit coupling", "program": "The DFT code and BoltzTraP2 26.3.1", "known_error": "In our only tests with gaps over 1 eV in r²SCAN, on three oxides and TiCoSb, whose gaps reach 2.2 eV, it fell short of all 14 measured coefficients, typically by a third."}, "notes": ["BoltzTraP2 interpolated the bands from 88 k-points that symmetry leaves distinct, and misses further points near the edges by about 1 meV.", "Each mass is that of one parabolic band with as many electrons and the same conductivity or Seebeck coefficient.", "The values without an axis are for grains of all orientations side by side.", "While one sign of carrier conducts, the coefficient depends on how the relaxation time changes with energy, and not on its length. The second set of values has scattering in proportion to the density of states, which in doped crystals missed measurements by more, nearly always falling short, and sometimes had the wrong sign.", "The highest power factor is sought among the dopings of 10¹⁷ to 10²¹ per cm³ that give the coefficient the carriers' own sign, and leave the Fermi level within 0.5 eV of the gap.", "Doping only moves the Fermi level in the static crystal's bands, which is crude at 10²¹ per cm³. Phonon drag and polarons are left out, and whether the crystal can be so doped or so heated isn't calculated.", "The remaining notes are on the crystal's structure and ground state.", "The gap of a halide in r²SCAN is typically 25 to 35% too narrow, by our tests."], "values": {"net_doping_per_cm3": [1e+18, 1e+19, 1e+20, 1e+21], "seebeck_coefficient_microvolt_per_K": {"300 K": [-487, -291, -119, -30], "600 K": [-578, -381, -193, -59], "900 K": [-632, -434, -242, -85]}, "seebeck_coefficient_with_scattering_by_density_of_states_microvolt_per_K": {"300 K": [-434, -242, -82, -9], "600 K": [-525, -328, -144, -20], "900 K": [-575, -378, -187, -34]}, "seebeck_coefficient_by_axis_microvolt_per_K": {"a": {"300 K": [-486, -291, -119, -30], "600 K": [-578, -380, -192, -59], "900 K": [-632, -434, -241, -84]}, "c": {"300 K": [-487, -291, -119, -30], "600 K": [-578, -381, -193, -59], "900 K": [-632, -435, -242, -85]}}, "conductivity_over_relaxation_time_1e18_per_ohm_m_s": {"300 K": [0.029, 0.29, 2.8, 22], "600 K": [0.027, 0.27, 2.6, 21], "900 K": [0.025, 0.25, 2.5, 20]}, "conductivity_over_relaxation_time_by_axis_1e18_per_ohm_m_s": {"a": {"300 K": [0.028, 0.28, 2.7, 21], "600 K": [0.026, 0.26, 2.5, 20], "900 K": [0.024, 0.24, 2.4, 19]}, "c": {"300 K": [0.03, 0.3, 2.9, 23], "600 K": [0.029, 0.29, 2.8, 23], "900 K": [0.027, 0.27, 2.6, 21]}}, "fermi_level_above_the_conduction_band_bottom_eV": {"300 K": [-0.08, -0.02, 0.07, 0.33], "600 K": [-0.22, -0.1, 0.04, 0.32], "900 K": [-0.38, -0.2, 0.0, 0.3]}, "conductivity_mass_in_electron_masses": {"300 K": [0.98, 0.99, 1.0, 1.3], "600 K": [1.0, 1.0, 1.1, 1.3], "900 K": [1.1, 1.1, 1.1, 1.4]}, "seebeck_mass_in_electron_masses": {"300 K": [0.95, 0.95, 0.96, 1.0], "600 K": [0.96, 0.96, 0.97, 1.0], "900 K": [0.98, 0.98, 0.98, 0.99]}, "highest_power_factor_over_relaxation_time_1e10_W_per_m_K2_s": {"300 K": 3.9, "600 K": 10, "900 K": 18}, "doping_at_that_power_factor_per_cm3": {"300 K": 8e+19, "600 K": 2e+20, "900 K": 3e+20}, "seebeck_coefficient_at_that_power_factor_microvolt_per_K": {"300 K": -136, "600 K": -141, "900 K": -150}, "gap_of_these_bands_eV": 6.68}, "structure": {"cell": {"a": 5.154, "c": 14.157}, "sites": [["Na", "3a", 0, 0, 0], ["As", "3b", 0, 0, 0.5], ["F", "18f", 0.0112, 0.2806, 0.571]], "relaxed_in": "r²SCAN", "starting_structure": "a calculated one from the Materials Project"}, "ground_state": {"method": "r²SCAN", "program": "dft", "energy_above_hull_meV_per_atom": 0, "magnetic_order": "none"}, "notes_on_the_results": {"notes": ["The bands have a gap of 6.68 eV, against a gap of 6.68 eV without spin–orbit coupling.", "Within 0.3 eV of their bottom, the conduction bands have minima at Γ (one valley)."]}, "run_times": {"this_property": ["r²SCAN+SOC single point with band energies, 2 runs (8 atoms, 98 k-points): 6 s (bands at 60 k-points) and 8 s (bands at 68 k-points) on 16 vCPUs (AMD EPYC).", "BoltzTraP2, band interpolation and Boltzmann transport (8 atoms, 10 bands, 88 irreducible k-points): 9 s on 4 vCPUs (AMD EPYC).", "BoltzTraP2, band interpolation and search for valleys (8 atoms, 10 bands, 88 irreducible k-points): 3 s on 4 vCPUs (AMD EPYC).", "Together these used 4.5 vCPU-minutes."]}}